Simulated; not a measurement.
{"formula": "RbHgAuS2", "space_group": "P2/c", "property": "relaxed structure and formation energy", "method": {"name": "r²SCAN+rVV10", "program": "dft"}, "notes": ["A learned potential took the relaxation's first steps, and DFT finished it. No distortion of lower symmetry was looked for, except any that an order of spins or orbitals brings, so the crystal may be unstable against one.", "The values with spin–orbit coupling rest on a further run, with no atom moved. All the others leave it out.", "The hull is built from a list of measured and predicted phases of these elements, in the same method. Most of those were relaxed by a learned potential and then loosely by DFT, which in a few left the potential's cell as it was.", "In our tests the cohesive energies of 22 transition metals missed by 0.4 eV per atom on average, and a compound carries its elements' errors in proportion.", "Our list of phases has no other structure of this formula, so none was compared.", "The gap in r²SCAN+rVV10 is typically 20 to 30% too narrow, by our tests."], "structure": {"cell": {"a": 6.958, "b": 5.684, "c": 7.209, "beta": 107.03}, "sites": [["Rb", "2e", 0, 0.2887, 0.25], ["Hg", "2f", 0.5, 0.985, 0.25], ["Au", "2b", 0.5, 0.5, 0], ["S", "4g", 0.2682, 0.1987, 0.9398]], "relaxed_in": "r²SCAN+rVV10", "before_relaxation": {"source": "a calculated one from the Alexandria database", "space_group": "P2/c", "cell": {"a": 6.994, "b": 5.956, "c": 7.439, "beta": 105.94}, "sites": [["Rb", "2e", 0, 0.2859, 0.25], ["Hg", "2f", 0.5, 0.9901, 0.25], ["Au", "2b", 0.5, 0.5, 0], ["S", "4g", 0.2792, 0.2, 0.9467]]}}, "values": {"formation_energy_eV_per_atom": -0.6, "energy_above_hull_meV_per_atom": 20, "cohesive_energy_eV_per_atom": 2.91, "band_gap_eV": 1.79, "gap_is_direct": false, "least_direct_gap_eV": 2.29, "density_g_per_cm3": 6.66, "volume_Å3_per_atom": 27.26, "magnetic_order": "none", "formation_energy_with_spin_orbit_eV_per_atom": -0.595, "band_gap_with_spin_orbit_eV": 1.77, "least_direct_gap_with_spin_orbit_eV": 2.23, "dimensions_of_bonding": 3, "is_polar": false, "nearest_neighbours_Å": {"Au–S": 2.31, "Hg–S": 2.62, "Rb–S": 3.35}, "neighbours": {"Rb": "6 S (2 at 3.35, 2 at 3.40 and 2 at 3.51 Å)", "Hg": "4 S (2 at 2.62 and 2 at 2.64 Å) and 2 Au at 3.29 Å [HgS₄, with angles of 93, 108, 125 and 133°]", "Au": "2 S at 2.31 Å (180° apart) and 2 Hg at 3.29 Å", "S": "1 Au at 2.31 Å, 2 Hg at 2.62 and 2.64 Å and 3 Rb (1 at 3.35, 1 at 3.40 and 1 at 3.51 Å)"}, "shortest_distances_of_other_pairs_Å": {"Au–Au": 3.6, "Hg–Hg": 3.61, "Rb–Au": 3.62, "Rb–Hg": 3.88}, "lowest_mixture_of_other_formulas": [{"formula": "Rb4Au6S5", "space_group": "P-62c", "share_of_atoms": 0.5, "formation_energy_eV_per_atom": -0.715, "structure_is_from": "the Materials Project"}, {"formula": "Rb2Hg3S4", "space_group": "Ibam", "share_of_atoms": 0.3, "formation_energy_eV_per_atom": -0.713, "structure_is_by_analogy": true}, {"formula": "HgS", "space_group": "P3_221", "share_of_atoms": 0.2, "formation_energy_eV_per_atom": -0.242, "structure_is_from": "the Materials Project"}], "energy_above_that_mixture_meV_per_atom": 20}, "notes_on_the_results": {"notes": ["Through its 4 S, Hg shares edges with 2 Hg. That count leaves out Rb and Au.", "The formation energy is relative to bcc Rb, solid Hg, fcc Au and orthorhombic S₈.", "No moments survive from a start with parallel spins.", "The band gap is indirect, from the zone-boundary point k = (0.5, 0.5, 0) to a point near k = (0, 0.07, 0). The least direct gap lies at the zone-boundary point k = (0, 0.5, 0). Here k is in the reciprocal axes of the conventional cell."], "on_the_method": {"known_error": "On compounds with a large volume per atom in our tests, it missed measured formation enthalpies by 0.06 eV per atom and volumes by 1.7% on average. Its competing phases and elements may have used any of our builds. Put on one zero, their energies agreed within 0.13 meV per atom in nine of ten, but about one magnetic run in fifty ended in another state."}}, "run_times": {"relaxation_and_ground_state": ["The learned potential PET-MAD, first guess at the structure, which DFT may not use (10 atoms): 10 s on 4 vCPUs (AMD EPYC).", "r²SCAN+rVV10 single point, 2 runs (10 atoms): 11 s (24 k-points) and 15 s (36 k-points, spin-polarised) on 4 vCPUs (Intel Xeon).", "r²SCAN+rVV10 single point (10 atoms, 150 k-points): 6 s on 16 vCPUs (Intel Xeon).", "r²SCAN+rVV10 relaxation (10 atoms, 36 k-points, 6 steps): 9 s on 16 vCPUs (Intel Xeon).", "r²SCAN+rVV10 single point with band energies (10 atoms, 36 k-points, bands at 99 k-points): 10 s on 16 vCPUs (Intel Xeon).", "r²SCAN+rVV10 single point with band energies, 2 runs (10 atoms, 36 k-points): 15 s (bands at 9 k-points) and 27 s (bands at 44 k-points) on 4 vCPUs (Intel Xeon).", "r²SCAN+rVV10+SOC single point with band energies (10 atoms, 24 k-points, bands at 14 k-points): 12 s on 16 vCPUs (Intel Xeon).", "Together these used 15 vCPU-minutes."]}}